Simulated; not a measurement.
{"formula": "MgSnSb2", "space_group": "I-42d", "property": "point defect", "of": {"defect": "Sn vacancy"}, "method": {"name": "r²SCAN+rVV10 supercell at one k-point, searched from several starting structures in PBEsol, corrected for its size, and set against HSE06's band edges", "program": "VASP 6.6.1, with our DFT code for the band edges and the permittivity, and pydefect 0.10.1 for the correction", "known_error": "This sort of defect wasn't checked systematically, but donors' levels deeper than 0.1 eV were 0.4 eV from measured ones on average, and anion vacancies' 0.6 eV; formation energies were 0.5 eV off for Schottky and Frenkel pairs, nearly all in halides, and a like calculation of neutral oxygen vacancies was 0.8 eV off."}, "notes": ["Charges from +2 to −4 were calculated, in a supercell of 48 atoms whose images lie 12.2 Å apart. There, at one mean-value k-point, away from Γ, VASP relaxed 47 defect structures with PBEsol, and then, with r²SCAN+rVV10, the best at each charge that the defect held. A relaxation stops, often at its first step in the second functional, once it is predicted to gain under 4 meV more in the first or 8 meV in the second, and that gain is counted. One that runs out of steps may have up to 50 meV left. The size correction (after Kumagai and Oba) uses a static permittivity of 13.3 to 14.1 by axis.", "The remaining notes are on the crystal's structure and ground state.", "Without spin–orbit coupling, a narrow gap in r²SCAN+rVV10 of a compound of Sb, Te, Hg or Tl can be too wide as well as too narrow.", "With spin–orbit coupling a gap in r²SCAN+rVV10 is usually too narrow, so it needn't be nearer the real one than the gap without."], "caution": "Some of these results are doubtful; see the notes after them.", "values": {"host_band_gap_eV": 1.02, "stable_charges": [0, -2], "further_charges_may_be_stable": true, "transition_levels": [{"charges": "0/-2", "above_valence_band_eV": 0.94, "below_conduction_band_eV": 0.09}], "formation_energy_with_fermi_level_at_valence_band_top_eV": {"+2": 1.61, "0": 1.55, "-1": 2.56, "-2": 3.42, "-3": 4.71, "-4": 6.0}, "formation_energy_with_fermi_level_in_mid_gap_eV": 1.55, "growth_for_these_energies": {"favours_the_defect": "most", "chemical_potentials_from_elements_at_0_K_eV": {"Sn": -0.03}, "in_equilibrium_with": ["the phases into which the crystal would decompose, in its place", "elemental Sb", "solid SnSb (structure by analogy)"]}, "capture_of_a_carrier": {"charge_before": -2, "captures": "hole", "zero_phonon_line_eV": 0.86, "relaxation_energy_eV": 0.5, "mean_phonon_energy_meV": 4, "huang_rhys_factor": 122.6, "classical_barrier_to_nonradiative_capture_eV": 0.06, "emission_peak_if_radiative_eV": null, "emission_width_at_300_K_eV": null}}, "structure": {"cell": {"a": 6.538, "c": 12.842}, "sites": [["Mg", "4a", 0, 0, 0], ["Sn", "4b", 0, 0, 0.5], ["Sb", "8d", 0.249, 0.25, 0.125]], "relaxed_in": "r²SCAN+rVV10", "starting_structure": "a calculated one, made by putting other elements into a structure from the Materials Project or the Crystallography Open Database and relaxing it with the learned potential PET-OMat"}, "ground_state": {"method": "r²SCAN+rVV10", "program": "our DFT code", "energy_above_hull_meV_per_atom": 22, "magnetic_order": "none"}, "notes_on_the_results": {"notes": ["Aligned by the mean electrostatic potential, HSE06's valence-band top lies 0.16 eV below r²SCAN+rVV10's, and its conduction-band bottom 0.08 eV above r²SCAN+rVV10's, whose gap is 0.78 eV with the supercell's settings. These values leave out spin–orbit coupling, which narrows the ground state's gap by 0.18 eV. Unless it is said below, a deep level stays put while those edges move, so its depth changes by that edge's shift.", "The level (0/−2) takes more than one electron at once, but there the charge −1 lies 0.08 eV higher, so near that a negative U isn't shown. No positive state was found to be stable in the gap (though the crossing (+2/0) lies only 0.03 eV inside the valence band).", "At a charge of −2, one Sb atom nearby moves 1.7 Å towards the site, and then has 2 Sb at 2.88 to 2.92 Å and 2 Mg at 2.94 to 3.09 Å, while one other Sb atom moves 1.3 Å towards the site, and 4 atoms have between them formed 3 Sb–Sb bonds of 2.88 to 2.97 Å. At a charge of 0, one Sb atom nearby moves 2.5 Å, into the empty site, and then has 3 Sb at 2.85 to 2.87 Å.", "At a charge of +2 it or the atoms near it can rearrange, but the best such structure that was found misses being stable by 0.06 eV where it comes nearest: one Sb atom nearby moves 2.4 Å, into the empty site, and then has 3 Sb at 2.84 Å.", "These energies put the crystal 22 meV per atom above its competing phases of other formulas, which is within the functional's error, so it is taken as level with them, which narrows the chemical potentials' range or fixes them.", "At a charge of −2 the defect can capture a hole from the valence-band top, which frees 0.86 eV. The atoms then move, by 19.9 amu^½ Å in mass-weighted distance, and give 0.50 eV to phonons, so the emission peaks at 0.36 eV. Of that relaxation, 0.05 eV is the correction for the cell's size, mostly for the ions' polarisation beyond it. The motion and its forces are only those within the cell. By the forces that set off that motion, the phonons' mean energy is 4 meV, and so the Huang–Rhys factor is 123. That makes the band 0.11 eV wide at half its height in the cold, and 0.38 eV at 300 K. The two states' parabolas cross 0.06 eV up, which is the classical barrier to capture without light. Any error in HSE06's gap passes into these energies. This capture is at the level (−1/−2), 0.86 eV above the valence-band top and 0.17 eV below the conduction-band bottom. That isn't among the levels above, since the state at a charge of −1 misses being stable by 0.08 eV where it comes nearest. In that state, with one unpaired electron and 66% of the atoms' spin on three Sb, one Sn and one Mg, one Sb atom nearby moves 2.3 Å, into the empty site, and then has 3 Sb at 2.86 to 3.02 Å and 1 Mg at 3.40 Å. Stiff modes rule the phonons' mean energy, so the Huang–Rhys factor is a lower bound. By these energies so much of what the capture frees goes to phonons that it would hardly give light, so its peak and width are only for information. In our tests in GaN, this method's emission peaks were 0.15 to 0.9 eV too low.", "At a charge of −2 or above, the vacancy's holes can bond the anions around it in many ways. So further starting structures brought those anions together, or moved one towards the empty site. The most promising new structures, if any, were also relaxed in r²SCAN+rVV10, and count where it finds them clearly lower. A still lower one isn't ruled out. That near the conduction-band bottom, and at so high a charge, (0/−2) may not lie in the gap at all, given the error of the correction for the cell's size.", "With the Fermi level at the conduction-band bottom, Mg on Sn's site and a distant vacancy of Mg together cost 1.1 eV less, so there this vacancy may turn into such a pair.", "These numbers aren't settled, and are only for information. With the Fermi level at the valence-band top, the formation energy came out at 1.68 eV at a charge of +1.", "The size correction reaches 2.6 eV, so the energy at a charge of −3 and −4 is less sure. At a charge of 0 it has in effect become Sb on Sn's site beside a vacancy of Sb. No barrier to that change was calculated, so a plain vacancy may persist, with other levels. Only the nearest neighbours are listed, so longer bonds may be left out."]}, "run_times": {"this_property": ["Our DFT code, r²SCAN single point, 2 runs (8 atoms): 6 s (32 k-points) and 10 s (147 k-points) on 4 vCPUs.", "Our DFT code, r²SCAN single point with band energies, 3 runs (8 atoms, 75 k-points): from 5 s (bands at 4 k-points) to 23 s (bands at 61 k-points) on 4 vCPUs, summing to 37 s.", "Our DFT code, HSE06 single point with band energies (8 atoms, 75 k-points, bands at 2 k-points): 45 s on 16 vCPUs (AMD EPYC).", "Our DFT code, r²SCAN DFPT Γ-point phonons, permittivity and Born charges with their ground state (8 atoms, 75 k-points, further k-points of its own for the field's response): 1.9 min on 4 vCPUs (AMD EPYC 9R45).", "pydefect, finite-size charge corrections, 45 runs: 2 to 3 s each on 4 vCPUs, summing to 1.8 min.", "Its runs, timed or not, include those on the perfect crystal, and any on an element, but not those behind its hull of competing phases."]}}